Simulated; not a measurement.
{"formula": "Ti2CS", "space_group": "P6_3/mmc", "property": "the elastic constants, and the bulk, shear and Young's moduli", "method": {"name": "small strains, starting from the crystal as relaxed in revTPSS", "program": "VASP 6.6.1", "run_in": "revTPSS", "as_run": ["VASP strained the relaxed crystal, in revTPSS."], "in_general": "The cell is strained slightly along each independent direction, its atoms are relaxed, and the elastic constants are read from the stresses, in the ground state's own method and magnetic order. The moduli are Hill's means for a dense polycrystal at 0 K. They say how a perfect crystal gives at first, and nothing of when it yields or breaks. Our DFT code, VASP or ABINIT gives the forces and stresses, and our own scripts fit the constants to them. Outside our DFT code they also relax the atoms, and they correct VASP's stress for its cutoff."}, "notes": ["VASP strained the relaxed crystal, in revTPSS."], "values": {"bulk_modulus_in_GPa": 188, "shear_modulus_in_GPa": 143, "Young's_modulus_in_GPa": 342}, "structure": {"cell": {"a": 3.186, "c": 11.23}, "sites": [["Ti", "4f", "1/3", "2/3", 0.5991], ["C", "2a", 0, 0, 0], ["S", "2c", "1/3", "2/3", 0.25]], "relaxed_in": "revTPSS", "starting_structure": "a measured one from the Crystallography Open Database"}, "notes_on_the_results": {"notes": ["Elastic constants in GPa (atoms relaxed under strains of about 2%, x along a and y in the plane of a and b): C₁₁ = 347, C₁₂ = 99.0, C₁₃ = 108, C₃₃ = 370, C₄₄ = 175.", "A polycrystal, by Hill's mean: bulk modulus 188 GPa, shear modulus 143 GPa, Young's modulus 342 GPa, Poisson's ratio 0.20."]}, "run_times": {"this_calculation": ["The learned potential PET-OMat, finite-difference Hessian to precondition DFT's relaxation, 4 runs (8 atoms): 11 s each on 4 vCPUs (AMD EPYC), summing to 44 s.", "VASP, revTPSS relaxation in a fixed cell for the elastic constants, 2 runs (8 atoms, 2,646 k-points): 9.5 min (3 steps) and 11 min (4 steps) on 16 vCPUs.", "VASP, revTPSS relaxation in a fixed cell for the elastic constants, 2 runs (8 atoms, 2,646 k-points, 3 steps): 18 to 22 min each on 32 vCPUs (AMD EPYC).", "Together these used 26 vCPU-hours."]}}